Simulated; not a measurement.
{"formula": "HfNi2", "space_group": "Fd-3m", "property": "plasma frequency and Fermi velocity", "method": {"name": "r²SCAN", "program": "The DFT code and BoltzTraP2 26.3.1", "known_error": "In our tests on 28 metals, its plasma frequencies missed the measured ones by 13% in the median and were mostly too high, most of all in the magnets Fe and FeSn, at 1.7 and 2.6 times the measured."}, "notes": ["BoltzTraP2 interpolated the bands from 104 irreducible k-points. The sums over the Fermi surface are at 300 K, without spin–orbit coupling. The plasma frequency is Drude's, unscreened. All electrons are taken to have one mean free path λ, which isn't calculated. Correlations that make electrons heavier are left out."], "structure": {"origin_choice": 2, "cell": {"a": 6.864}, "sites": [["Hf", "8a", 0.125, 0.125, 0.125], ["Ni", "16d", 0.5, 0.5, 0.5]], "relaxed_in": "r²SCAN", "starting_structure": "a calculated one from the Materials Project"}, "values": {"plasma_frequency_eV": 3.11, "rms_fermi_velocity_1e5_m_per_s": 2.96, "resistivity_times_mean_free_path_1e-16_ohm_m2": 15.7}, "ground_state": {"method": "r²SCAN", "program": "dft", "energy_above_hull_meV_per_atom": 42, "magnetic_order": "none"}, "run_times": {"this_property": ["r²SCAN single point with band energies, 3 runs (6 atoms, 8×8×8 k-mesh): from 6 s (bands at 104 k-points) to 20 s (bands at 320 k-points) on 4 vCPUs (AMD EPYC), summing to 35 s.", "BoltzTraP2, band interpolation and Boltzmann transport, 2 runs (6 atoms, 6 bands): 3 s (45 irreducible k-points) and 3 s (104 irreducible k-points) on 4 vCPUs (AMD EPYC).", "Together these used 2.7 vCPU-minutes."]}}